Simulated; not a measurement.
{"property": "formation energy of a vacancy, by several methods", "host": "HfO2", "host_structure": "polar orthorhombic", "defect": "neutral vacancy of O, on that one of its 2 unlike sites whose bonds in r²SCAN's perfect crystal are about Hf 2.12, Hf 2.14, Hf 2.23, Hf 2.24 Å", "charge": 0, "unpaired_electrons": 0, "definition": "The energy to take one atom of O out of the crystal and into half a free O₂ molecule in its triplet, which each method calculates in a box of 11 Å at Γ, with no empirical correction. The vacancy was relaxed from one slightly shaken start, and no other form or spin was sought. The neutral state needn't be the stable one.", "in_every_method": "The structures are r²SCAN's, in fixed supercells on the host's r²SCAN lattice, and the other methods' values are at those. A method shares the doubts of those that it builds on. There is no zero-point, thermal or spin–orbit term, and the two functionals have no added dispersion term. The values are for supercells with no spin polarisation, and a state with opposite moments on two parts of the defect can be lower.", "check_against_measurements": "The measured energies are few and unsure, and were converted to these references. Those of O vacancies are in MgO, SrO, BaO, Cu₂O and ThO₂, where ThO₂'s is of an ionised vacancy, and the methods agree far better with each other than with MgO's, BaO's and ThO₂'s. Those of F centres are in CsCl, CsBr and CsI.", "methods": [{"method": "r²SCAN", "program": "dft", "how": "Plane-wave PAW DFT at 520 eV, in 288 sites. The structures were relaxed with Γ alone, and the value is from single points with one mean-value k-point.", "known_error": "It missed 5 measured O vacancies by 0.98 eV on average (at worst 1.89 too low), and 3 F centres by 0.27.", "formation_energy_eV": 6.57}, {"method": "HSE06", "program": "dft", "how": "r²SCAN's value, plus the change from r²SCAN to HSE06 in self-consistent single points, in 96 sites at 520 eV with 2×2×2 k-points.", "known_error": "It missed 5 measured O vacancies by 1.25 eV on average (at worst 2.31 too low), and 3 F centres by 0.53.", "formation_energy_eV": 6.31}, {"method": "RPA+ on r²SCAN's orbitals", "program": "dft", "how": "r²SCAN's value, plus the change from r²SCAN to exact exchange with random-phase correlation and a local short-range correction, evaluated once on r²SCAN's orbitals. That is for the whole cell of 96 sites at 500 eV, without the cores' correlation, at the one k-point (½, ½, 0).", "known_error": "It missed 5 measured O vacancies by 0.90 eV on average (at worst 1.82 too low), and 3 F centres by 0.13.", "formation_energy_eV": 6.65, "each_run_with_its_scf": ["70.0 minutes on 60 vCPUs, with 38 GiB", "69.2 minutes on 60 vCPUs, with 38 GiB", "0.5 minutes on 32 vCPUs, with 3 GiB"]}, {"method": "RPA+ on HSE06's orbitals", "program": "dft", "how": "HSE06's value, plus the change from HSE06 to exact exchange with random-phase correlation and a local short-range correction, evaluated once on HSE06's orbitals. That is for the whole cell of 96 sites at 500 eV, without the cores' correlation, at the one k-point (½, ½, 0).", "known_error": "It missed 5 measured O vacancies by 0.86 eV on average (at worst 1.76 too low), and 3 F centres by 0.12.", "formation_energy_eV": 6.73, "each_run_with_its_scf": ["80.8 minutes on 60 vCPUs, with 60 GiB", "86.4 minutes on 60 vCPUs, with 60 GiB", "1.1 minutes on 32 vCPUs, with 3 GiB"]}, {"method": "CCSD(T) embedded in RPA+", "program": "dft", "how": "The value in RPA+ on HSE06's orbitals, plus the change when coupled cluster with singles, doubles and perturbative triples replaces it for 96 electrons on and around 1 O and 4 Hf in the perfect crystal, and for the same region with its defect, in the same cell and at the same k-point. It keeps about 8 to 11 virtual natural orbitals for each occupied one, with an MP2 correction for more. The rest of the crystal stays in RPA+. The molecule is wholly in CCSD(T).", "known_error": "It missed 5 measured O vacancies by 0.84 eV on average (at worst 1.71 too low), and 3 F centres by 0.05. More virtual orbitals raised MgO's by 0.03 eV, but a Schottky pair's in NaCl by 0.27. No larger region was tried, and it could move a value by tenths of an eV.", "formation_energy_eV": 6.88, "each_run_with_its_scf_and_rpa": ["242.8 minutes on 60 vCPUs, with 76 GiB", "212.3 minutes on 60 vCPUs, with 61 GiB", "1.1 minutes on 32 vCPUs, with 3 GiB", "3.3 minutes on 32 vCPUs, with 8 GiB"]}], "warnings_in_those_runs": {"correlation_precision": "With these settings, the correlated method runs partly below double precision."}, "structures": {"about": "r²SCAN's places in the smaller cell, in Å, of the atoms near the change, in the perfect crystal and then with each defect. A star marks CCSD(T)'s region.", "unit_cell_ang": [[0.0, 5.03, 0.0], [0.0, 0.0, 5.059], [5.246, 0.0, 0.0]], "supercell_ang": [[10.493, 0.0, 0.0], [5.246, 10.061, 0.0], [5.246, 0.0, 10.118]], "atoms": ["O* 0.00 0.00 0.00 → absent", "Hf* -1.39 -0.98 -1.26 → -1.37 -0.95 -1.25", "Hf* -1.05 1.37 1.27 → -1.06 1.35 1.22", "Hf* 1.23 1.37 -1.26 → 1.21 1.37 -1.25", "Hf* 1.58 -0.98 1.27 → 1.60 -1.00 1.28", "O 0.19 0.00 2.53 → 0.17 -0.01 2.45", "O 0.19 0.00 -2.53 → 0.18 -0.02 -2.45", "O 0.71 2.36 0.56 → 0.70 2.33 0.57", "O 2.62 0.39 0.00 → 2.58 0.36 0.00", "O -2.62 0.39 0.00 → -2.62 0.39 0.00", "O -1.92 -1.97 0.56 → -1.89 -1.94 0.58", "O 0.71 -2.67 0.56 → 0.69 -2.64 0.53", "O -0.52 2.36 -1.97 → -0.52 2.38 -1.99"]}, "run_times": ["r²SCAN relaxation of the crystal, in the DFT code (12 atoms): 36 s on 16 vCPUs (AMD EPYC).", "r²SCAN relaxation, in the DFT code, 3 runs (2 to 287 atoms): 8 to 112 s each on 16 vCPUs (AMD EPYC).", "r²SCAN single point, in the DFT code, 5 runs (2 to 288 atoms): 11 to 156 s each on 16 vCPUs (AMD EPYC).", "HSE06 single point, in the DFT code, 3 runs (2 to 96 atoms): 15 to 216 s each on 16 vCPUs (AMD EPYC).", "RPA+ single point on r²SCAN's orbitals, in the DFT code, 2 runs (95 to 96 atoms): 4,150 to 4,199 s each on 60 vCPUs (Intel Xeon).", "RPA+ single point, in the DFT code, 2 runs (2 atoms): 34 to 67 s each on 32 vCPUs (Intel Xeon).", "RPA+ single point on HSE06's orbitals, in the DFT code, 2 runs (95 to 96 atoms): 4,846 to 5,183 s each on 60 vCPUs (Intel Xeon).", "CCSD(T) within RPA+ single point on HSE06's orbitals, in the DFT code, 2 runs (95 to 96 atoms): 12,740 to 14,572 s each on 60 vCPUs (Intel Xeon).", "CCSD(T) within RPA+ single point, in the DFT code (2 atoms): 201 s on 32 vCPUs (Intel Xeon)."]}